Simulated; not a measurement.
{"formula": "InNbO4", "space_group": "Pnc2", "property": "lattice thermal conductivity", "of": {"temperature_K": 600}, "method": {"name": "the phonons' Boltzmann equation with three-phonon, four-phonon and isotope scattering, and wave-like tunnelling between branches, on forces from r²SCAN", "program": "The DFT code, phono3py 4.13 and FourPhonon 1.3, with our own scripts for the force constants", "known_error": "In our test of r²SCAN near 300 K on 44 crystals that are bonded in three dimensions, it lay typically 13% above single crystals' measured values and 50% above polycrystals', and one in ten was off by a factor of 2."}, "notes": ["The crystal is taken as perfectly ordered, and any mixing of its elements on one kind of site, as in a solid solution, would usually lower the conductivity, and greatly if their masses differ widely.", "The conductivity is a mean over directions, for the perfect lattice as it is at 0 K, whether or not that survives to this temperature.", "The force constants were fitted to the forces in 118 randomly displaced supercells, with Born charges found by perturbation theory with r²SCAN.", "The strongest bonds set the cubic forces' share, which says little of a loosely held atom.", "The carriers' medians are weighted by the heat that each mode carries, and that of the free path needn't be the product of the other two. These medians follow whichever modes still carry the heat, so more scattering can raise them.", "Branches are counted from the lowest at each wavevector.", "The phonons' mesh has 729 wavevectors, and a listed mode's share of the heat is that of all its equivalent wavevectors together. The modes nearest Γ also stand for the longer waves that the mesh misses, so their shares, and those of the lowest frequencies, depend on the mesh.", "Tunnelling between branches is in the conductivity, and is left out of the shares of the heat and of the medians.", "The grains' walls are taken to scatter every phonon. The values by axis within one grain have the bulk crystal's tunnelling.", "Wavevectors q are in the reciprocal axes of the conventional cell.", "The remaining notes are on the crystal's structure and ground state.", "In a wide-gap oxide of Ti, V, Nb, Ta, Mo or W, the gap in r²SCAN is typically 0 to 15% below the measured edge of absorption, by our tests."], "caution": "The crystal's structure or ground state is in some doubt; see the notes after the results.", "structure": {"cell": {"a": 5.2, "b": 4.831, "c": 5.808}, "sites": [["In", "2a", 0, 0, 0], ["Nb", "2b", 0.5, 0, 0.3729], ["O", "4c", 0.1947, 0.2097, 0.2873], ["O", "4c", 0.3434, 0.7424, 0.5695]], "relaxed_in": "r²SCAN", "starting_structure": "a guess, made by putting other elements into a known structure and scaling its cell"}, "values": {"conductivity_W_per_m_K": 4.4, "conductivity_by_axis_W_per_m_K": {"a": 5.1, "b": 4.6, "c": 3.4}, "isotopically_pure_conductivity_W_per_m_K": 4.4, "conductivity_in_100_nm_grains_W_per_m_K": 3.4, "conductivity_by_axis_within_one_100_nm_grain_W_per_m_K": {"a": 4.0, "b": 3.6, "c": 2.7}, "frequency_below_which_heat_is_carried_in_100_nm_grains_cm-1": {"50%": 84, "90%": 275}, "percent_of_heat_by_the_lowest_three_branches_in_100_nm_grains": 69, "lattice_thermal_diffusivity_mm2_per_s": 1.4, "isochoric_heat_capacity_MJ_per_m3_K": 3.15, "heat_carriers": {"median_free_path_nm": 16, "median_speed_km_per_s": 3.0, "median_lifetime_ps": 4.8, "percent_of_heat_capacity_that_carries_half_the_heat": 0.84}, "frequency_below_which_heat_is_carried_cm-1": {"50%": 71, "90%": 210}, "percent_of_heat_by_frequency_cm-1": {"0 to 50": 33, "50 to 100": 36, "100 to 150": 14, "150 to 200": 6, "200 to 250": 2, "250 to 300": 2, "300 to 350": 1, "350 to 400": 1, "400 to 450": 1, "over 450": 4}, "percent_of_heat_by_branch": {"1": 28, "2": 24, "3": 24, "4": 3, "5": 4, "6": 3, "7 to 36": 15}, "modes_that_carry_the_most_heat": [{"branch": 3, "at": "q = (1/9, 0, 0)", "equivalent_wavevectors": 2, "frequency_cm-1": 48, "speed_km_per_s": 6.4, "lifetime_ps": 23, "percent_of_heat": 3.6}, {"branch": 3, "at": "q = (0, 1/9, 0)", "equivalent_wavevectors": 2, "frequency_cm-1": 49, "speed_km_per_s": 6.2, "lifetime_ps": 19, "percent_of_heat": 3.1}, {"branch": 2, "at": "q = (1/9, 0, 0)", "equivalent_wavevectors": 2, "frequency_cm-1": 27, "speed_km_per_s": 3.8, "lifetime_ps": 46, "percent_of_heat": 2.5}, {"branch": 3, "at": "q = (0, 0, 1/9)", "equivalent_wavevectors": 2, "frequency_cm-1": 39, "speed_km_per_s": 5.9, "lifetime_ps": 20, "percent_of_heat": 2.2}, {"branch": 3, "at": "q = (1/9, 1/9, 0)", "equivalent_wavevectors": 4, "frequency_cm-1": 71, "speed_km_per_s": 6.4, "lifetime_ps": 7.7, "percent_of_heat": 2.1}, {"branch": 1, "at": "q = (1/9, 0, 1/9)", "equivalent_wavevectors": 4, "frequency_cm-1": 33, "speed_km_per_s": 3.4, "lifetime_ps": 28, "percent_of_heat": 2.0}, {"branch": 1, "at": "q = (1/9, 1/9, 1/9)", "equivalent_wavevectors": 8, "frequency_cm-1": 34, "speed_km_per_s": 2.8, "lifetime_ps": 21, "percent_of_heat": 1.9}, {"branch": 3, "at": "q = (1/9, 1/9, 1/9)", "equivalent_wavevectors": 8, "frequency_cm-1": 80, "speed_km_per_s": 6.0, "lifetime_ps": 4.6, "percent_of_heat": 1.9}], "heat_capacity_weighted_anharmonic_linewidth_percent_of_frequency": 3.8, "cubic_forces_at_classical_thermal_displacements_percent_of_harmonic": 20, "four_phonon_percent_of_heat_carrying_phonons_scattering": 7, "tunnelling_percent_of_conductivity": 13}, "ground_state": {"method": "r²SCAN", "program": "dft", "energy_above_hull_meV_per_atom": 24, "magnetic_order": "none"}, "notes_on_the_results": {"notes": ["The conductivity would be 6% higher without four-phonon scattering, and unchanged in the relaxation-time approximation.", "Our own correction for the longest sound waves, which phono3py's mesh samples poorly, gives 12% of the conductivity.", "Tunnelling isn't calculated again for the mean values without four-phonon scattering, with one isotope of each element and in grains, but is held at 0.58 W/(m K).", "By the fitted force constants, the lowest optical mode at Γ is 128 cm⁻¹, moving the atoms mostly along b, with 66% of its kinetic energy on In and 24% on Nb; and the lowest mode of the waves that double the cell, at q = (0, 0, 1/2), is 74 cm⁻¹, with 52% of its kinetic energy on In, 34% on Nb and 14% on O.", "A separate calculation of its harmonic spectrum, by frozen waves, found no imaginary mode at its own wavevectors.", "The remaining notes are on the crystal's structure and ground state.", "The crystal lies 24 meV per atom above another structure of this formula, a measured one (COD 1524100) in space group P2/c."]}, "run_times": {"this_property": ["Drawing of randomly displaced supercells: 2 s on 4 vCPUs (AMD EPYC).", "r²SCAN single point, 36 runs: from 10 s (60 atoms, 2×2×2 k-mesh) to 22 s (60 atoms, 12 k-points) on 16 vCPUs (AMD EPYC), summing to 8.0 min.", "r²SCAN single point, 86 runs: from 14 s (36 atoms, 2×2×2 k-mesh) to 40 s (60 atoms, 6 k-points) on 4 vCPUs (AMD EPYC), summing to 34 min.", "r²SCAN DFPT permittivity and Born charges with their ground state (12 atoms, 72 k-points, further k-points of its own for the field's response): 10 s on 16 vCPUs (AMD EPYC).", "phono3py and FourPhonon, phonon Boltzmann transport with three-phonon scattering and randomly sampled four-phonon processes, after a fit of force constants to given forces (12 atoms, 729 three-phonon q-points): 4.4 min on 16 vCPUs (AMD EPYC).", "Together these used 5.6 vCPU-hours."]}}